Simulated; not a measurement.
{"fragment": "cyclo[CH2CH2CH2CH2CH]", "formula": "C5H9", "face": "NiAl(110)", "about": "Part of a network of reactions for the thermal atomic layer deposition of NiAl on itself. The slab was cut from the crystal at rev-vdW-DF2's lattice (a = 2.881 Å), and is 6.2 Å thick, with its lowest 50% of atoms held and Al and Ni outermost. In rev-vdW-DF2 it had the lowest surface energy of 8 endings of 5 low-index faces that aren't polar, each in its smallest cell, at chemical potentials midway between those of the film's equilibria with its two neighbouring solids. In rev-vdW-DF2's tests of this slab with Cl, CO and an adatom, a finer k-mesh than the energies' moved an energy of adsorption by up to 0.02 eV (1.2%), a wider cell (where the site was the same) by 0.01 eV (1.1%), and more held layers by 0.04 eV (2.9%), where the percentages are of those energies' mean size.", "method": "Plane-wave PAW DFT. rev-vdW-DF2 made the structures and vibrations, from starts that learned potentials proposed, and r²SCAN+rVV10, optB88-vdW and RPBE are single points on those structures. optB88-vdW is close kin to rev-vdW-DF2, so their agreement shows little, and RPBE has no dispersion, so it binds large fragments too weakly. A star marks what is adsorbed. Each fragment is alone in its cell on a clean face, where a film that grows is crowded and rough. Energies are electronic, with no zero-point energy unless they say so. The slab is Al32Ni32, with its lowest 32 atoms held, in a cell of 0.94 nm² by 25 Å, with a dipole correction. Its k-mesh is 2×2 shifted for structures and 3×3 for energies, which are extrapolated from a Gaussian smearing of 0.2 eV. Each energy had a search for lower electronic states. rev-vdW-DF2's also tested for a magnet, and the other methods have spin only where it found one. Free molecules and solids were relaxed in rev-vdW-DF2 too, in cells and meshes of their own, and each method has one cutoff for them and the slab. Atoms count as bonded within 1.22 times the sum of their covalent radii plus 0.1 Å, and hollows of different stacking aren't told apart. Wavenumbers are with the slab held still, so by the reduced mass the stretch of a bond to one of its atoms is too low, by up to about half where that atom is much the lighter.", "search": "The learned potential PET-MAD relaxed 64 starts, which were made by docking it at random sites. It then tried 32 changes to the lowest. Another learned potential relaxed 96 more starts. DFT relaxed 5 of the proposed structures.", "known_errors": ["Against 9 binding energies of H, O and small molecules on Ru, Rh and Ir, derived from measurements, the mean absolute error was 0.33 eV (29% of the mean size) in rev-vdW-DF2, 0.49 (43%) in r²SCAN+rVV10, 0.33 (29%) in optB88-vdW and 0.29 (25%) in RPBE. In rev-vdW-DF2, all of them were too strong. RPBE's error is mostly that of NH₃ and two alkanes, which it binds too weakly or not at all. In rev-vdW-DF2, 7 differences between them of over 0.2 eV (0.61 on average) were 25% off, and 100% had the right sign. So rev-vdW-DF2 missed our pass mark (0.2 eV and 25%, with differences under 50% off and 85% right in sign). Trends between faces are barely tested. No measured case had a halogen, a precursor or a large ligand, or was on Mo or a compound.", "A random 75 early fragments were searched again, about three times as hard and from another seed. In rev-vdW-DF2 that found a state over 0.1 eV lower (3% of a mean formation energy) in 6 of them, by at most 0.8 eV. The larger ones among them had had about 50 to 65 starts on PET-MAD, where later ones have 112."], "first_starts_that_became_something_else_on_PET-MAD": {"cyclo[CH2CH2CH2CHCH]* + H*": 4}, "formation_energy_eV": {"reaction": "5 CH4(g) → cyclo[CH2CH2CH2CH2CH]* + 5.5 H2(g)", "rev-vdW-DF2": 4.05, "r²SCAN+rVV10": 4.59, "optB88-vdW": 3.96, "RPBE": 5.57, "range": "1.61 eV, 35% of their mean size (0.63 eV without RPBE)", "signs": "agree"}, "in_rev-vdW-DF2": {"bonded": "C to 1 Al", "bonds_to_the_slab_Å": {"C1–Al(s)": [2.07]}, "own_bonds_Å": {"C1–C3": 1.54, "C3–C6": 1.55, "C6–C9": 1.55, "C1–C12": 1.53, "C9–C12": 1.53}, "bader_charge_e": -0.64, "bader_charges_e": {"C1": -0.56, "C3": 0.03, "C6": 0.03, "C9": 0.02, "C12": 0.03}, "work_function_eV": {"clean": 4.89, "with_it": 4.6}, "largest_move_of_a_slab_atom_Å": 0.32, "poses_and_their_eV_above_it_on_the_structures_mesh": [["C to 1 Al", 0.0], ["C to 1 Al", 0.08], ["C to 1 Ni", 0.19]], "structure_Å": "C1 0.00 0.00 2.38; H2 -1.02 -0.40 2.50; C3 0.16 1.37 3.06; H4 -0.24 2.21 2.47; H5 -0.40 1.36 4.02; C6 1.67 1.50 3.35; H7 1.86 1.94 4.34; H8 2.16 2.19 2.62; C9 2.26 0.08 3.21; H10 2.94 -0.19 4.03; H11 2.85 0.01 2.27; C12 1.05 -0.86 3.10; H13 1.29 -1.81 2.59; H14 0.68 -1.11 4.11; Al(s) 0.23 0.04 0.32"}, "run_times": ["a search for a fragment's poses with the learned potential PET-MAD (78 atoms): 200 s on 16 vCPUs (AMD EPYC).", "relaxations with a learned potential, and not DFT (78 atoms): 18 s on one shared H100.", "rev-vdW-DF2 relaxation of a slab, 6 runs (64 to 78 atoms): 23 to 177 s each on 16 vCPUs (AMD EPYC).", "rev-vdW-DF2 single point on a slab, with a search for lower electronic states, 3 runs (64 to 78 atoms): 12 to 166 s each on 16 vCPUs (AMD EPYC).", "r²SCAN+rVV10 single point on a slab, with a search for lower electronic states, 2 runs (64 to 78 atoms): 68 to 138 s each on 16 vCPUs (AMD EPYC).", "optB88-vdW single point on a slab, with a search for lower electronic states, 2 runs (64 to 78 atoms): 25 to 29 s each on 16 vCPUs (AMD EPYC).", "RPBE single point on a slab, with a search for lower electronic states, 2 runs (64 to 78 atoms): 17 to 21 s each on 16 vCPUs (AMD EPYC).", "rev-vdW-DF2 force constants of an adsorbate by finite differences in the DFT code, 3 runs (78 atoms): 199 to 340 s each on 16 vCPUs (AMD EPYC)."]}